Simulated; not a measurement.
{"series": "Permittivity and gap: perovskite ATiO₃ with 7 Ca for A in 8 formula units, with its cations in a quasi-random order, stress-free", "what_changes": "A", "about": "These values are gathered from the members' own records, and the series may have further members that aren't given here. A pair of members is compared in the methods that have both. The methods disagree on it if two put it in opposite orders, each by more than any stated margin, and it's otherwise too close to tell if one is within that margin. Signs are counted likewise. A percentage is null where the mean size is within the margin. Agreement between methods doesn't show that they're right.", "quantities": [{"quantity": "1000 over the mean static permittivity", "methods_and_checks": [{"for": ["Ba"], "about": "DFT in VASP at 0 K, in small ordered cells, from structures that the learned potential PET-MAD proposed. Each functional has its own relaxations. A ferroelectric cell's permittivity is that of one frozen domain. So a dopant or strain that makes it more polar can lower it here, and yet raise it at room temperature, by bringing the Curie point nearer. No such permittivity has a check against measurements. Of the checks against measurements that bear on such cells, r²SCAN+rVV10 passed 2 and missed 3, as the members' records say. It missed the check of changes with doping and alloying. A doped cell is one arrangement in one shape of cell, either of which can decide the sign of a change."}, {"for": ["Sr"], "about": "DFT in VASP at 0 K, in small ordered cells, from structures that the learned potential PET-MAD proposed. Each functional has its own relaxations. A ferroelectric cell's permittivity is that of one frozen domain. So a dopant or strain that makes it more polar can lower it here, and yet raise it at room temperature, by bringing the Curie point nearer. No such permittivity has a check against measurements. Of the checks against measurements that bear on such cells, r²SCAN+rVV10 passed 2 and missed 3, as the members' records say. It missed the check of changes with doping and alloying. A doped cell is one arrangement in one shape of cell, either of which can decide the sign of a change. Undoped SrTiO₃ is slightly ferroelectric here in r²SCAN+rVV10 and PBEsol, but not in the LDA, so a change that undoes this can raise its permittivity. The real crystal isn't polar even when cold, because of its ions' quantum motion, which is left out here."}], "members": [{"member": "Ba", "note": "Its own record lists a doubt."}, {"member": "Sr", "note": "By formal charges, its ions' shifts give a polarisation in µC/cm² of 5.8 in r²SCAN+rVV10, 7.2 in PBEsol and 3.1 in the LDA. Its own record lists a doubt."}]}, {"quantity": "the permittivity between fields of ±1 MV/cm along the most polarisable axis", "methods_and_checks": ["DFT in VASP at 0 K, in small ordered cells, from structures that the learned potential PET-MAD proposed. Each functional has its own relaxations. Of the checks against measurements that bear on such cells, r²SCAN+rVV10 passed none and missed 1, as the members' records say. A doped cell is one arrangement in one shape of cell, either of which can decide the sign of a change."], "members": [{"member": "Ba", "note": "The field switches it in every functional. Its own record lists a doubt."}, {"member": "Sr", "note": "The field switches it in r²SCAN+rVV10 and PBEsol. Its own record lists a doubt."}]}, {"quantity": "the gap, in eV", "methods_and_checks": ["DFT in VASP at 0 K, in small ordered cells, from structures that the learned potential PET-MAD proposed. Each functional has its own relaxations, but for the hybrids and any G₀W₀, which are on the r²SCAN+rVV10 structures. Of the checks against measurements that bear on such cells, HSE06 passed 1 and missed none, as the members' records say. A doped cell is one arrangement in one shape of cell, either of which can decide the sign of a change."], "members": [{"member": "Ba", "note": "Its own record lists a doubt.", "r²SCAN+rVV10": 2.83, "PBEsol": 2.47, "LDA": 2.42, "HSE06": 3.99, "dielectric-dependent hybrid": 4.01}, {"member": "Sr", "note": "Its own record lists a doubt.", "r²SCAN+rVV10": 2.79, "PBEsol": 2.41, "LDA": 2.38, "HSE06": 3.94, "dielectric-dependent hybrid": 3.85}], "agreement": {"margin": 0.02, "all methods": {"on_each_member's_sign": {"agree": 2, "disagree": 0}, "on_each_pair's_order": {"agree": 1, "disagree": 0}}, "PBEsol against r²SCAN+rVV10": {"on_each_member's_sign": {"agree": 2, "disagree": 0}, "on_each_pair's_order": {"agree": 1, "disagree": 0}, "mean_difference": -0.37, "mean_absolute_difference_as_percent_of_the_mean_size": 13.2, "mean_absolute_difference_in_changes_between_members_as_percent_of_their_mean_size": 50.0}, "LDA against r²SCAN+rVV10": {"on_each_member's_sign": {"agree": 2, "disagree": 0}, "on_each_pair's_order": {"agree": 1, "disagree": 0}, "mean_difference": -0.41, "mean_absolute_difference_as_percent_of_the_mean_size": 14.6, "mean_absolute_difference_in_changes_between_members_as_percent_of_their_mean_size": 0.0}, "HSE06 against r²SCAN+rVV10": {"on_each_member's_sign": {"agree": 2, "disagree": 0}, "on_each_pair's_order": {"agree": 1, "disagree": 0}, "mean_difference": 1.16, "mean_absolute_difference_as_percent_of_the_mean_size": 41.1, "mean_absolute_difference_in_changes_between_members_as_percent_of_their_mean_size": 25.0}, "dielectric-dependent hybrid against r²SCAN+rVV10": {"on_each_member's_sign": {"agree": 2, "disagree": 0}, "on_each_pair's_order": {"agree": 1, "disagree": 0}, "mean_difference": 1.12, "mean_absolute_difference_as_percent_of_the_mean_size": 39.9, "mean_absolute_difference_in_changes_between_members_as_percent_of_their_mean_size": 300.0}}}]}